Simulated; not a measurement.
{"material": "amorphous SiO₂/largely crystalline HfO₂ with an oxide layer of 50% In and 50% Zr", "family": "dipole layers between amorphous silica and largely crystalline hafnia", "design": {"dopant": "Zr", "codopant": "In", "share": 50}, "added_cations_1e14_per_cm2": {"In": 3.63, "Zr": 3.63}, "method": "Learned potentials made this structure. NEP89 quenched the two films, and PET-MAD relaxed them, and then, with every mass set to 25 u, melted the middle of the stack at 5000 K, held it at 3200 K for 4.5 ps, cooled it to 1400 K in 9 ps and then to 100 K, and relaxed it. r²SCAN at 500 eV (PAW, Γ point, dipole correction) then relaxed it for up to 12 steps, towards 0.12 eV/Å. Atoms tagged 0 stayed where the potentials put them, and those tagged 2 moved as one body. The undoped stacks' and crystalline oxides' values were calculated beforehand in the DFT code, with the same PAW files. A threshold shift is the vacuum step of a blank, which is the same stack with a layer of HfO₂, less this stack's.", "check_against_measurements": "This method missed its check: for six elements, differences between mean shifts were 0.32 V off, where 0.25 was allowed and predicting no change gives 0.44. That supports a large change's direction, and not its size. The other quantities are unchecked. No measured shift was compared for In. No measured shift was compared for Zr.", "limits": "There is no silicon channel, gate metal or fixed charge, and the layer was put at the interface by hand. The potentials have no explicit long-range electrostatics. PET-MAD's energies favour large dipoles more than r²SCAN's do, so it probably exaggerates differences between layers. The slab's free faces can set its gap. The melt's height is fixed by an assumed volume for each oxide, which the added thickness mostly repeats.", "note": "This is one small glass. Its step scatters from glass to glass by 0.6 to 1.2 V, depending on the layer, so only the mean of many is a prediction. A state's shares are as the DFT code divides it among the atoms, and another division would give other shares.", "zero_of_the_shifts": "The blank only adds HfO₂ to HfO₂, which should shift nothing, yet its vacuum step lies 0.26 ± 0.05 V from that of the stack with no layer, for an unknown cause. So the zero of these shifts is unsure by about that much, and those from the blank were mostly more negative than the measured ones. This layer's mean shift is negative from the blank and positive from the stack with no layer, so the calculation doesn't show which way it moves a threshold.", "threshold_shift_of_all_cells_V": {"mean": -0.121, "standard_error": 0.066, "cells": 128, "mean_from_the_stack_with_no_layer": 0.144}, "r2SCAN": {"vacuum_step_hafnia_less_silica_eV": -1.073, "slab_gap_eV": 3.828, "highest_filled_state_shares": {"O": 0.94, "Si": 0.01, "Hf": 0.03, "Zr": 0.02, "In": 0.01}, "lowest_empty_state_shares": {"O": 0.57, "Si": 0.02, "Hf": 0.11, "Zr": 0.05, "In": 0.25}, "threshold_shift_V": -0.388, "largest_force_left_eV_per_angstrom": 0.735, "dopants": {"In": {"effective_coordination_number": 5.07, "oxygen_bond_angstrom": 2.153, "share_of_its_oxygens_on_Si": 0.05, "share_of_its_oxygens_on_Hf": 0.79}, "Zr": {"effective_coordination_number": 4.67, "oxygen_bond_angstrom": 2.057, "share_of_its_oxygens_on_Si": 0.22, "share_of_its_oxygens_on_Hf": 0.56}}, "Si_O_Si_bridges": 45, "oxygens_on_one_Si": 6, "O_O_bonds": 0}, "structure_from_the_learned_potentials": {"cell_angstrom": [10.5, 10.5, 29.0], "elements": "O Si O O O O O O O O O O O Si Si Si O O Si Si O O O O Si Si O Si Si O Si O Si O O O O Si O Si Si O O O Si O O O O O Si O O O O O O O Si O Si O Si O O Si Si Si Si O O O Hf O O Hf Hf O O O O O O O O O O O O Hf O O O Hf O Hf O O O O O O Hf O Hf O O Hf Hf Hf O O Hf O O O Hf Hf O O O O Hf O Hf Hf O Hf O Hf O Hf O O Hf Hf O O O Hf O O O Hf Zr O In In O Zr In O O O O In O O O O Zr Zr O O O O", "tags": "0110011100010000110011011111000110010011100000101001011000011110001100111112112222211121222111121121222111221121222211221121212211222112221112121111111111111111111111", "positions_angstrom": [[9.02, 7.674, 6.01], [7.455, 8.09, 13.492], [2.942, 6.722, 10.891], [6.569, 7.898, 8.619], [5.704, 0.952, 7.661], [0.483, 8.394, 11.745], [6.991, 6.744, 12.676], [2.475, 1.866, 9.572], [7.184, 9.766, 6.072], [5.627, 4.313, 5.444], [6.888, 3.154, 7.328], [1.236, 3.67, 11.334], [9.786, 10.264, 5.969], [10.114, 6.482, 6.348], [3.222, 9.884, 6.29], [6.782, 3.162, 5.7], [9.055, 7.991, 13.578], [1.986, 6.789, 13.524], [4.653, 4.762, 6.709], [9.652, 3.538, 5.984], [5.707, 6.185, 10.367], [0.606, 6.407, 10.034], [3.261, 10.345, 7.842], [5.75, 2.801, 9.703], [5.806, 5.881, 11.962], [2.142, 6.146, 9.644], [1.969, 9.791, 10.053], [10.146, 7.193, 11.046], [9.175, 4.836, 8.606], [6.327, 1.685, 5.209], [5.993, 0.391, 6.137], [7.231, 9.936, 10.266], [1.698, 9.515, 11.631], [0.166, 2.249, 5.843], [3.303, 5.57, 6.285], [9.523, 3.347, 12.623], [5.41, 5.811, 7.675], [2.508, 6.942, 6.702], [6.148, 1.448, 11.853], [5.494, 2.848, 11.294], [7.829, 8.726, 9.357], [2.224, 7.022, 8.294], [3.272, 8.268, 6.209], [9.987, 6.098, 7.94], [8.67, 9.215, 6.5], [1.891, 0.118, 5.668], [8.789, 7.764, 10.339], [4.352, 3.371, 7.546], [8.753, 0.729, 12.041], [10.084, 5.055, 5.537], [0.534, 0.724, 6.372], [9.59, 4.276, 10.06], [1.067, 7.062, 5.99], [1.268, 0.361, 12.356], [6.003, 4.233, 12.005], [8.748, 9.251, 8.122], [8.274, 3.358, 5.128], [9.363, 3.619, 7.567], [5.638, 2.512, 8.134], [3.81, 2.927, 11.518], [7.294, 0.204, 11.728], [4.524, 6.476, 12.782], [10.209, 4.297, 11.561], [4.597, 10.316, 5.569], [0.81, 0.624, 8.001], [6.348, 6.304, 8.875], [2.514, 3.246, 10.432], [3.106, 7.187, 12.435], [2.168, 0.381, 8.891], [7.698, 5.417, 8.87], [6.853, 9.511, 12.823], [2.643, 4.583, 9.471], [0.17, 7.036, 14.308], [8.701, 8.55, 18.033], [8.743, 5.79, 17.792], [1.957, 0.719, 23.439], [1.812, 9.83, 19.674], [3.733, 6.025, 19.266], [3.706, 7.118, 23.871], [3.706, 9.925, 23.812], [7.204, 9.927, 23.819], [7.208, 1.868, 23.87], [3.706, 4.675, 23.817], [4.051, 9.382, 16.533], [7.337, 0.648, 19.444], [5.824, 3.745, 18.124], [8.946, 4.722, 21.863], [5.368, 2.14, 16.408], [8.955, 7.443, 22.055], [8.955, 0.721, 23.442], [5.455, 9.97, 21.858], [4.195, 0.628, 14.535], [8.66, 3.02, 18.245], [5.613, 9.848, 19.761], [0.132, 8.677, 20.115], [1.956, 5.97, 23.444], [0.326, 5.869, 19.38], [7.067, 5.998, 19.759], [8.945, 9.971, 21.857], [0.085, 2.931, 16.529], [7.204, 4.678, 23.825], [5.455, 4.722, 21.862], [5.457, 0.72, 23.443], [5.672, 6.212, 17.05], [5.375, 4.716, 19.788], [3.69, 9.204, 20.221], [3.706, 1.866, 23.869], [0.207, 3.306, 22.343], [0.377, 2.137, 18.452], [2.059, 4.85, 19.731], [1.954, 4.717, 21.861], [5.505, 8.356, 18.422], [3.708, 8.556, 22.34], [1.957, 2.191, 22.052], [5.456, 7.443, 22.058], [1.954, 9.966, 21.856], [5.465, 4.29, 16.13], [8.822, 4.585, 19.638], [0.204, 9.925, 23.809], [0.207, 7.118, 23.869], [10.446, 8.162, 15.978], [0.199, 0.722, 19.994], [0.207, 8.555, 22.339], [9.727, 0.398, 17.759], [7.206, 3.311, 22.346], [9.028, 10.003, 19.667], [7.208, 7.119, 23.872], [3.707, 3.307, 22.343], [7.157, 3.537, 20.296], [6.782, 1.879, 17.918], [0.208, 1.866, 23.868], [8.955, 5.972, 23.447], [5.458, 2.193, 22.057], [7.311, 8.73, 20.236], [7.128, 7.174, 18.216], [5.457, 5.971, 23.447], [8.956, 2.195, 22.055], [0.205, 4.676, 23.814], [6.963, 8.306, 15.044], [3.736, 0.901, 16.926], [3.729, 3.616, 20.292], [1.956, 7.44, 22.054], [7.219, 0.281, 16.501], [7.206, 8.56, 22.343], [10.314, 1.523, 13.176], [2.829, 5.939, 16.568], [9.034, 4.24, 16.318], [5.688, 9.913, 15.226], [7.236, 4.124, 15.472], [3.336, 2.37, 14.02], [1.735, 4.188, 16.122], [2.118, 0.779, 18.24], [9.721, 0.529, 14.776], [1.436, 2.65, 13.816], [0.038, 5.374, 15.294], [0.058, 7.383, 18.029], [0.089, 3.456, 20.137], [5.001, 0.873, 18.563], [10.022, 5.907, 12.138], [1.996, 8.286, 18.254], [9.076, 9.896, 16.205], [3.739, 7.386, 17.56], [1.872, 3.614, 18.244], [3.018, 8.826, 12.32], [4.239, 4.044, 14.559], [2.763, 2.354, 15.995]]}, "structure_after_r2SCAN": {"cell_angstrom": [10.5, 10.5, 29.0], "elements": "O Si O O O O O O O O O O O Si Si Si O O Si Si O O O O Si Si O Si Si O Si O Si O O O O Si O Si Si O O O Si O O O O O Si O O O O O O O Si O Si O Si O O Si Si Si Si O O O Hf O O Hf Hf O O O O O O O O O O O O Hf O O O Hf O Hf O O O O O O Hf O Hf O O Hf Hf Hf O O Hf O O O Hf Hf O O O O Hf O Hf Hf O Hf O Hf O Hf O O Hf Hf O O O Hf O O O Hf Zr O In In O Zr In O O O O In O O O O Zr Zr O O O O", "tags": "0110011100010000110011011111000110010011100000101001011000011110001100111112112222211121222111121121222111221121222211221121212211222112221112121111111111111111111111", "positions_angstrom": [[9.02, 7.674, 6.01], [7.437, 8.06, 13.325], [2.903, 6.635, 10.897], [6.569, 7.898, 8.619], [5.704, 0.952, 7.661], [0.413, 8.456, 11.709], [6.934, 6.7, 12.586], [2.453, 1.88, 9.507], [7.184, 9.766, 6.072], [5.627, 4.313, 5.444], [6.888, 3.154, 7.328], [1.213, 3.62, 11.315], [9.786, 10.264, 5.969], [10.114, 6.482, 6.348], [3.222, 9.884, 6.29], [6.782, 3.162, 5.7], [9.026, 7.85, 13.495], [1.881, 6.616, 13.489], [4.653, 4.762, 6.709], [9.652, 3.538, 5.984], [5.64, 6.16, 10.33], [0.561, 6.466, 10.03], [3.261, 10.345, 7.842], [5.749, 2.838, 9.684], [5.728, 5.846, 11.921], [2.083, 6.141, 9.632], [1.992, 9.853, 10.117], [10.092, 7.219, 11.053], [9.175, 4.836, 8.606], [6.327, 1.685, 5.209], [5.993, 0.391, 6.137], [7.199, 10.013, 10.116], [1.685, 9.503, 11.678], [0.166, 2.249, 5.843], [3.303, 5.57, 6.285], [9.413, 3.278, 12.567], [5.41, 5.811, 7.675], [2.508, 6.942, 6.702], [6.227, 1.47, 11.764], [5.474, 2.829, 11.274], [7.81, 8.741, 9.334], [2.224, 7.022, 8.294], [3.272, 8.268, 6.209], [9.987, 6.098, 7.94], [8.67, 9.215, 6.5], [1.891, 0.118, 5.668], [8.725, 7.783, 10.358], [4.352, 3.371, 7.546], [8.807, 0.722, 11.839], [10.084, 5.055, 5.537], [0.534, 0.724, 6.372], [9.6, 4.248, 10.034], [1.067, 7.062, 5.99], [1.36, 0.372, 12.479], [5.937, 4.216, 11.992], [8.748, 9.251, 8.122], [8.274, 3.358, 5.128], [9.363, 3.619, 7.567], [5.638, 2.512, 8.134], [3.778, 2.867, 11.417], [7.317, 0.218, 11.59], [4.461, 6.402, 12.796], [10.172, 4.21, 11.542], [4.597, 10.316, 5.569], [0.81, 0.624, 8.001], [6.348, 6.304, 8.875], [2.484, 3.244, 10.375], [3.024, 7.078, 12.448], [2.168, 0.381, 8.891], [7.698, 5.417, 8.87], [6.958, 9.459, 12.6], [2.547, 4.576, 9.413], [0.019, 6.626, 14.201], [8.33, 7.911, 17.71], [8.37, 5.176, 17.571], [1.578, -0.072, 23.117], [1.44, 9.092, 19.395], [3.352, 5.309, 18.97], [3.327, 6.326, 23.548], [3.327, 9.133, 23.489], [6.826, 9.135, 23.497], [6.829, 1.077, 23.547], [3.328, 3.884, 23.494], [3.844, 9.142, 16.155], [7.01, -0.073, 19.26], [5.407, 3.136, 17.81], [8.568, 3.931, 21.541], [5.054, 1.446, 16.193], [8.577, 6.652, 21.733], [8.577, -0.07, 23.119], [5.076, 9.179, 21.535], [4.33, 0.335, 13.61], [8.36, 2.399, 17.967], [5.236, 9.166, 19.468], [-0.233, 7.921, 19.786], [1.578, 5.178, 23.121], [-0.009, 5.142, 19.05], [6.696, 5.255, 19.512], [8.567, 9.179, 21.535], [-0.286, 2.303, 16.18], [6.826, 3.886, 23.502], [5.077, 3.93, 21.54], [5.079, -0.071, 23.12], [5.379, 5.595, 16.782], [4.979, 4.038, 19.495], [3.325, 8.463, 19.907], [3.328, 1.074, 23.547], [-0.171, 2.515, 22.021], [-0.004, 1.426, 18.143], [1.668, 4.044, 19.397], [1.575, 3.926, 21.538], [5.116, 7.752, 18.048], [3.33, 7.764, 22.018], [1.579, 1.4, 21.729], [5.078, 6.651, 21.735], [1.575, 9.175, 21.534], [5.191, 3.693, 15.841], [8.455, 3.912, 19.343], [-0.174, 9.134, 23.486], [-0.171, 6.326, 23.547], [10.231, 7.716, 15.847], [-0.193, 0.008, 19.752], [-0.172, 7.763, 22.017], [9.443, -0.287, 17.499], [6.828, 2.52, 22.024], [8.682, 9.316, 19.344], [6.829, 6.328, 23.549], [3.329, 2.515, 22.021], [6.759, 2.733, 19.921], [6.46, 1.318, 17.865], [-0.17, 1.075, 23.546], [8.576, 5.18, 23.124], [5.08, 1.402, 21.735], [6.912, 7.939, 19.879], [6.785, 6.58, 18.051], [5.079, 5.179, 23.125], [8.578, 1.403, 21.733], [-0.173, 3.884, 23.492], [6.937, 8.352, 14.86], [3.352, 0.367, 16.917], [3.356, 2.878, 19.967], [1.578, 6.649, 21.731], [7.046, -0.075, 16.427], [6.827, 7.769, 22.021], [10.143, 1.42, 13.235], [2.601, 5.177, 16.288], [8.736, 3.714, 16.039], [5.495, 9.99, 14.987], [6.95, 3.521, 15.164], [3.06, 1.772, 13.64], [1.442, 3.467, 15.694], [1.715, 0.113, 18.081], [9.396, 0.16, 14.561], [1.17, 2.654, 13.782], [-0.257, 4.967, 15.165], [-0.29, 6.724, 17.762], [-0.212, 2.739, 19.818], [4.662, 0.352, 18.528], [9.985, 5.852, 12.097], [1.701, 7.596, 17.928], [8.745, 9.329, 15.847], [3.418, 6.62, 17.314], [1.568, 2.854, 17.851], [2.933, 8.71, 12.357], [3.974, 3.392, 14.318], [2.448, 1.446, 15.551]]}, "run_times": ["melt and quench of 2 cells with the learned potential PET-MAD, 64 runs (166 atoms): 2,356 to 4,833 s each on 4 vCPUs (AMD EPYC, Intel Xeon).", "r²SCAN relaxation, 128 runs (166 atoms): 92 to 1,070 s each on 16 vCPUs (AMD EPYC, Intel Xeon).", "HSE06 single point, 4 runs (166 atoms): 469 to 972 s each on 16 vCPUs (AMD EPYC, Intel Xeon)."]}